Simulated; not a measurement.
{"layers_of": "CHC", "formula": "C2H", "series": "Only the coverage changes.", "face": "Mo₅Si₃(110)", "about": "Part of a network of reactions for the thermal atomic layer deposition of Mo5Si3 on itself. The slab was cut from the crystal at rev-vdW-DF2's lattice (a = 9.661, c = 4.905 Å), and is 6.8 Å thick, with its lowest 39% of atoms held and Si outermost. In rev-vdW-DF2 it had the lowest surface energy of 18 endings of 3 low-index faces that aren't polar, each in its smallest cell, at chemical potentials midway between those of the film's equilibria with its two neighbouring solids. In rev-vdW-DF2's tests of this slab with Cl, CO and an adatom, a finer k-mesh than the energies' moved an energy of adsorption by up to 0.01 eV (0.7%), a wider cell (where the site was the same) by 0.010 eV (0.5%), and more held layers by 0.11 eV (5.8%), where the percentages are of those energies' mean size.", "method": "Plane-wave PAW DFT in our DFT code. rev-vdW-DF2 made the structures and vibrations, from starts that learned potentials proposed, and r²SCAN+rVV10, optB88-vdW and RPBE are single points on those structures. optB88-vdW is close kin to rev-vdW-DF2, so their agreement shows little. RPBE has no dispersion, so it binds large fragments too weakly, to the slab and to each other. A star marks what is adsorbed. Energies are electronic, with no zero-point energy unless they say so. PET-MAD ran with D3 dispersion. The slab is Mo30Si24, with its lowest 21 atoms held, in a cell of 1.01 nm² by 25 Å, with a dipole correction. Its k-mesh is 2×2 shifted for structures and 3×3 for energies, which are extrapolated from a Gaussian smearing of 0.2 eV. Each energy had a search for lower electronic states. rev-vdW-DF2's also tested for a magnet, and the other methods have spin only where it found one. Each layer is the lowest that was found with every copy whole and touching the slab, and with no atom of the slab over about 1.8 Å from its site. It has to repeat with the cell, so an order that doesn't fit is missed. Copies may not come within bonding distance, of about 1.25 single bonds, except by metal, Si or B atoms, or as bare P. Nothing here tests a layer against breaking up, or against a compound of the film.", "known_errors": ["Against 9 binding energies of H, O and small molecules on Ru, Rh and Ir, derived from measurements, the mean absolute error was 0.33 eV (29% of the mean size) in rev-vdW-DF2, 0.49 (43%) in r²SCAN+rVV10, 0.33 (29%) in optB88-vdW and 0.29 (25%) in RPBE. In rev-vdW-DF2, all of them were too strong. RPBE's error is mostly that of NH₃ and two alkanes, which it binds too weakly or not at all. In rev-vdW-DF2, 7 differences between them of over 0.2 eV (0.61 on average) were 25% off, and 100% had the right sign. So rev-vdW-DF2 missed our pass mark (0.2 eV and 25%, with differences under 50% off and 85% right in sign). Trends between faces are barely tested. No measured case had a halogen, a precursor or a large ligand, or was on Mo or a compound.", "Against the 7 densest layers seen in vacuum on Ru and Rh, the mean absolute error was 0.10 of a layer (17% of the mean size) in rev-vdW-DF2, 0.14 (23%) in r²SCAN+rVV10, 0.10 (17%) in optB88-vdW and 0.08 (14%) in RPBE. Ours end where one more molecule binds by under 30 kT, partly at assumed temperatures, and Cl's and Br's were 56% and 31% too dense in rev-vdW-DF2, though slow sticking may limit the measured ones. Against 2 measured falls of binding with coverage on Ru, the mean absolute error was 0.18 eV (41% of the mean size) in rev-vdW-DF2, 0.15 (34%) in r²SCAN+rVV10, 0.18 (40%) in optB88-vdW and 0.07 (16%) in RPBE. So rev-vdW-DF2 met our pass mark (20% in the layers, and 0.2 eV and 50% in the falls). No measured case was of a large ligand, or on Mo or a compound.", "For 42 random fragments and faces, a search twice as long from another seed differed by 0.010 eV a copy on average over 216 counts (4% of their mean change with coverage), and 0.24 at worst, where no atom of the slab had moved by over 0.8 Å. Where one had, it was 0.037 eV a copy on average over 69 counts (11% of their mean change with coverage), and 0.23 at worst.", "In 54 random cases with no spin in the narrower cells, VASP's r²SCAN+rVV10 gave the changes in a copy's mean energy with coverage within 0.011 eV of this program's on average (2.4% of their mean size), and 0.05 eV at worst."], "search": "At each count the learned potential PET-MAD began 64 to 112 relaxations, of ordered and random arrangements and of changes to the lowest. Another learned potential also ranked the lowest, with short anneals. DFT relaxed up to 4 of each count, and a lower one may exist.", "reaction": "2 CH4(g) → CHC* + 3.5 H2(g)", "how_to_read": "A further copy's energy is the mean for those added since the row before. Structures have z from the clean slab's highest atom. Distances between copies leave out H. Only the last listed copy vibrates, with everything else still, and it needn't be a typical one.", "clean_face_in_rev-vdW-DF2": {"sides_Å": [[10.04, 0.0], [-0.74, 10.01]], "repeats_of_its_smallest_cell": 3, "work_function_eV": 4.92, "highest_atoms_Å": "Mo 1.76 9.10 -2.03; Mo 5.35 5.76 -2.03; Mo 8.95 2.43 -2.03; Mo 5.74 2.58 -2.03; Mo 8.59 9.25 -2.03; Mo 2.15 5.92 -2.03; Si 4.12 0.83 -0.90; Si 6.97 7.51 -0.90; Si 0.53 4.17 -0.90; Mo 3.24 3.49 -1.02; Mo 6.84 0.16 -1.02; Mo -0.35 6.83 -1.02; Mo 1.40 1.51 -1.02; Mo 4.26 8.19 -1.02; Mo 7.85 4.85 -1.02; Si 0.16 9.18 0.00; Si 3.75 5.84 0.00; Si 7.34 2.50 0.00; Si 1.95 7.51 0.00; Si 5.55 4.17 0.00; Si 9.14 0.83 0.00"}, "layers": [{"copies": 1, "per_nm²": 1.0, "each_further_copy_eV": {"rev-vdW-DF2": 2.77, "r²SCAN+rVV10": 3.08, "optB88-vdW": 2.77, "RPBE": 3.44, "range": "0.67 eV, 22% of their mean size (0.31 eV without RPBE)", "signs": "agree"}, "in_rev-vdW-DF2": {"copies_by_their_bonds": {"C to 2 Mo; C to 2 Mo and 1 Si": 1}, "bonds_to_the_slab_Å": {"C–Mo": "2.25 to 2.28", "C–Si": "1.82"}, "mean_bader_charge_e": -1.29, "work_function_eV": 4.71, "largest_move_of_a_slab_atom_Å": 0.25, "the_last_copy's_wavenumbers_cm-1": "119 312 321 420 488 662 865 1529 3119", "structure_Å": "C 3.27 1.63 0.37; C 2.37 2.46 0.89; H 2.03 2.78 1.87"}}, {"copies": 3, "per_nm²": 3.0, "each_further_copy_eV": {"rev-vdW-DF2": 3.01, "r²SCAN+rVV10": 3.36, "optB88-vdW": 3.0, "RPBE": 3.66, "range": "0.66 eV, 20% of their mean size (0.36 eV without RPBE)", "signs": "agree"}, "mean_of_all_copies_eV": {"rev-vdW-DF2": 2.93, "r²SCAN+rVV10": 3.27, "optB88-vdW": 2.92, "RPBE": 3.59}, "in_rev-vdW-DF2": {"copies_by_their_bonds": {"C to 2 Mo; C to 2 Mo and 1 Si": 2, "C to 1 Mo; C to 2 Mo": 1}, "bonds_to_the_slab_Å": {"C–Mo": "2.04 to 2.35", "C–Si": "1.81 to 1.82"}, "to_the_nearest_other_copy_Å": "3.70 to 3.74", "mean_bader_charge_e": -1.11, "work_function_eV": 4.36, "largest_move_of_a_slab_atom_Å": 0.19, "the_last_copy_is_bonded": "C to 2 Mo; C to 2 Mo and 1 Si", "the_last_copy's_wavenumbers_cm-1": "161 302 322 432 494 670 877 1507 3113", "structure_Å": "C 6.09 8.26 0.38; C 5.34 9.23 0.88; H 4.93 9.51 1.85; C 8.72 5.68 0.77; C 9.48 6.47 1.43; H 9.88 6.88 2.34; C 3.24 1.59 0.38; C 2.46 2.54 0.88; H 2.08 2.83 1.87"}}, {"copies": 4, "per_nm²": 4.0, "each_further_copy_eV": {"rev-vdW-DF2": 3.58, "r²SCAN+rVV10": 3.89, "optB88-vdW": 3.51, "RPBE": 4.03, "range": "0.52 eV, 14% of their mean size (0.38 eV without RPBE)", "signs": "agree"}, "mean_of_all_copies_eV": {"rev-vdW-DF2": 3.09, "r²SCAN+rVV10": 3.42, "optB88-vdW": 3.07, "RPBE": 3.7}, "in_rev-vdW-DF2": {"copies_by_their_bonds": {"C to 2 Mo; C to 2 Mo and 1 Si": 3, "C to 1 Si": 1}, "bonds_to_the_slab_Å": {"C–Mo": "2.15 to 2.37", "C–Si": "1.82 to 1.83"}, "to_the_nearest_other_copy_Å": "3.59 to 3.72", "mean_bader_charge_e": -1.18, "work_function_eV": 4.18, "largest_move_of_a_slab_atom_Å": 0.13, "the_last_copy_is_bonded": "C to 2 Mo; C to 2 Mo and 1 Si", "the_last_copy's_wavenumbers_cm-1": "185 296 322 438 502 676 887 1487 3101", "structure_Å": "C 4.22 10.02 0.39; C 5.24 9.32 0.87; H 5.58 8.96 1.83; C 7.88 6.74 0.39; C 8.60 5.74 0.86; H 8.98 5.41 1.83; C 7.30 2.46 1.95; C 7.25 2.43 3.17; H 7.21 2.40 4.24; C 1.43 3.42 0.39; C 2.17 2.42 0.87; H 2.60 2.15 1.84"}}, {"copies": 6, "per_nm²": 6.0, "mean_of_all_copies_eV": {"rev-vdW-DF2": 3.32, "r²SCAN+rVV10": 3.69, "optB88-vdW": 3.31, "RPBE": 3.99}, "in_rev-vdW-DF2": {"copies_by_their_bonds": {"C to 1 Mo and 1 Si; C to 2 Mo and 1 Si": 2, "C to 1 Mo; C to 2 Mo": 2, "C to 2 Mo and 2 Si; C to 2 Si": 1, "C to 1 Si": 1}, "bonds_to_the_slab_Å": {"C–Mo": "2.02 to 2.39", "C–Si": "1.83 to 2.36"}, "to_the_nearest_other_copy_Å": "2.83 to 3.02", "mean_bader_charge_e": -1.38, "work_function_eV": 4.05, "largest_move_of_a_slab_atom_Å": 0.89, "the_last_copy_is_bonded": "C to 1 Si", "the_last_copy's_wavenumbers_cm-1": "64 100 259 329 428 618 638 2016 3361", "structure_Å": "C 6.24 5.92 -0.06; C 5.43 5.45 1.11; H 5.62 5.81 2.13; C -0.22 2.18 0.15; C 0.70 3.13 0.52; H 1.14 3.26 1.51; C 3.17 1.76 0.32; C 3.72 2.77 1.14; H 3.13 3.22 1.95; C 5.18 9.29 0.71; C 4.38 8.46 1.30; H 4.00 8.09 2.24; C 9.13 5.82 0.67; C 8.50 4.95 1.36; H 8.19 4.49 2.28; C 1.90 6.86 1.94; C 1.88 6.51 3.10; H 1.83 6.19 4.13"}}, {"copies": 7, "per_nm²": 7.0, "mean_of_all_copies_eV": {"rev-vdW-DF2": 3.34, "r²SCAN+rVV10": 3.71, "optB88-vdW": 3.33, "RPBE": 4.04}, "in_rev-vdW-DF2": {"copies_by_their_bonds": {"C to 1 Mo; C to 2 Mo": 2, "C to 1 Mo and 1 Si; C to 2 Mo and 1 Si": 2, "C to 1 Mo and 1 Si; C to 3 Mo and 2 Si": 1, "C to 2 Mo and 1 Si; C to 2 Si": 1, "C to 1 Si": 1}, "bonds_to_the_slab_Å": {"C–Mo": "2.02 to 2.48", "C–Si": "1.83 to 2.35"}, "to_the_nearest_other_copy_Å": "2.61 to 3.03", "mean_bader_charge_e": -1.46, "work_function_eV": 3.94, "largest_move_of_a_slab_atom_Å": 0.9, "the_last_copy_is_bonded": "C to 1 Mo and 1 Si; C to 2 Mo and 1 Si", "the_last_copy's_wavenumbers_cm-1": "362 428 479 557 630 780 1096 1235 3029", "structure_Å": "C 8.08 8.69 -0.11; C 7.86 9.72 0.89; H 7.43 9.48 1.87; C 6.24 5.85 -0.03; C 5.41 5.39 1.12; H 5.68 5.69 2.14; C 8.83 5.52 0.70; C 9.54 6.32 1.38; H 9.94 6.71 2.31; C 0.61 9.22 1.99; C 0.83 9.28 3.19; H 1.03 9.33 4.24; C 3.29 1.62 0.26; C 3.77 2.57 1.18; H 3.19 2.90 2.04; C 5.14 9.38 0.67; C 4.35 8.56 1.29; H 3.91 8.26 2.23; C 1.30 3.31 0.26; C 0.77 2.32 1.10; H 1.29 1.93 1.98"}}, {"copies": 8, "per_nm²": 8.0, "mean_of_all_copies_eV": {"rev-vdW-DF2": 3.43, "r²SCAN+rVV10": 3.79, "optB88-vdW": 3.41, "RPBE": 4.11}, "in_rev-vdW-DF2": {"copies_by_their_bonds": {"C to 1 Mo; C to 2 Mo": 2, "C to 1 Si": 2, "C to 1 Mo and 1 Si; C to 2 Mo and 1 Si": 2, "C to 1 Mo and 1 Si; C to 3 Mo and 2 Si": 1, "C to 2 Mo and 2 Si; C to 2 Si": 1}, "bonds_to_the_slab_Å": {"C–Mo": "2.01 to 2.47", "C–Si": "1.83 to 2.42"}, "to_the_nearest_other_copy_Å": "2.61 to 3.01", "mean_bader_charge_e": -1.38, "work_function_eV": 3.76, "largest_move_of_a_slab_atom_Å": 0.95, "the_last_copy_is_bonded": "C to 1 Mo and 1 Si; C to 2 Mo and 1 Si", "the_last_copy's_wavenumbers_cm-1": "364 416 474 557 628 780 1094 1238 3033", "structure_Å": "C 8.01 8.69 -0.13; C 7.83 9.71 0.87; H 7.39 9.48 1.85; C 6.26 5.81 -0.03; C 5.46 5.35 1.13; H 5.70 5.67 2.15; C 8.80 5.54 0.67; C 9.40 6.42 1.36; H 9.71 6.87 2.29; C 0.55 9.31 1.99; C 0.72 9.42 3.19; H 0.88 9.50 4.25; C 3.28 1.62 0.26; C 3.76 2.57 1.18; H 3.17 2.90 2.04; C 5.09 9.39 0.63; C 4.33 8.55 1.26; H 3.96 8.23 2.23; C 2.18 6.54 1.83; C 2.32 6.07 2.95; H 2.45 5.62 3.92; C 1.29 3.31 0.27; C 0.76 2.31 1.10; H 1.29 1.92 1.97"}}, {"copies": 9, "per_nm²": 9.0, "mean_of_all_copies_eV": {"rev-vdW-DF2": 3.57, "r²SCAN+rVV10": 3.93, "optB88-vdW": 3.51, "RPBE": 4.19}, "in_rev-vdW-DF2": {"copies_by_their_bonds": {"C to 1 Si": 4, "C to 1 Mo and 1 Si; C to 2 Mo and 1 Si": 1, "C to 1 Mo and 1 Si; C to 2 Mo": 1, "C to 1 Mo; C to 2 Mo": 1, "C to 1 Mo and 2 Si; C to 3 Mo and 2 Si": 1, "C to 2 Mo; C to 2 Mo and 1 Si": 1}, "bonds_to_the_slab_Å": {"C–Mo": "1.93 to 2.41", "C–Si": "1.82 to 2.37"}, "to_the_nearest_other_copy_Å": "2.89 to 3.03", "mean_bader_charge_e": -1.18, "work_function_eV": 3.62, "largest_move_of_a_slab_atom_Å": 0.87, "the_last_copy_is_bonded": "C to 1 Si", "the_last_copy's_wavenumbers_cm-1": "88 100 291 309 426 596 653 2021 3366", "structure_Å": "C 6.24 6.06 -0.11; C 6.42 5.15 0.94; H 6.97 5.38 1.86; C 9.40 5.73 0.40; C 9.64 4.43 0.66; H 9.55 3.82 1.56; C 2.08 2.45 0.67; C 2.75 3.27 1.38; H 2.99 3.71 2.34; C 8.03 8.87 -0.15; C 9.03 8.66 0.90; H 8.77 8.25 1.88; C 3.85 6.13 1.93; C 3.83 6.32 3.14; H 3.82 6.48 4.20; C 1.57 9.46 2.12; C 2.16 9.50 3.19; H 2.68 9.55 4.12; C 5.52 2.64 2.21; C 5.61 2.06 3.28; H 5.70 1.55 4.21; C 4.16 9.97 0.36; C 5.21 9.34 0.87; H 5.47 8.94 1.85; C 9.12 1.27 1.94; C 9.06 1.59 3.12; H 9.01 1.89 4.14"}}, {"copies": 10, "per_nm²": 9.9, "mean_of_all_copies_eV": {"rev-vdW-DF2": 3.67, "r²SCAN+rVV10": 4.04, "optB88-vdW": 3.61, "RPBE": 4.3}, "in_rev-vdW-DF2": {"copies_by_their_bonds": {"C to 1 Si": 5, "C to 1 Mo and 1 Si; C to 2 Mo and 2 Si": 1, "C to 1 Mo and 1 Si; C to 2 Mo": 1, "C to 1 Mo; C to 2 Mo": 1, "C to 1 Mo and 2 Si; C to 3 Mo and 2 Si": 1, "C to 2 Mo; C to 2 Mo and 1 Si": 1}, "bonds_to_the_slab_Å": {"C–Mo": "1.94 to 2.43", "C–Si": "1.82 to 2.41"}, "to_the_nearest_other_copy_Å": "2.71 to 3.07", "mean_bader_charge_e": -1.13, "work_function_eV": 3.55, "largest_move_of_a_slab_atom_Å": 0.89, "the_last_copy_is_bonded": "C to 1 Si", "the_last_copy's_wavenumbers_cm-1": "109 147 288 317 427 586 629 2018 3361", "structure_Å": "C 6.25 6.03 -0.12; C 6.48 5.10 0.90; H 7.04 5.33 1.82; C 9.37 5.74 0.31; C 9.60 4.45 0.64; H 9.50 3.87 1.56; C 2.05 2.52 0.65; C 2.74 3.35 1.35; H 2.98 3.77 2.32; C 8.07 8.83 -0.17; C 9.08 8.63 0.86; H 8.84 8.14 1.81; C 4.22 6.14 1.95; C 4.47 6.35 3.12; H 4.67 6.54 4.16; C 1.54 9.81 2.13; C 2.08 10.12 3.18; H 2.56 10.40 4.09; C 5.55 2.63 2.23; C 5.69 2.06 3.30; H 5.83 1.55 4.23; C 4.16 9.96 0.37; C 5.23 9.34 0.88; H 5.48 8.92 1.85; C 9.11 1.25 1.92; C 9.06 1.57 3.10; H 9.01 1.85 4.13; C 1.47 6.88 1.84; C 1.05 6.51 2.93; H 0.72 6.20 3.90"}}, {"copies": 12, "per_nm²": 11.9, "mean_of_all_copies_eV": {"rev-vdW-DF2": 3.87, "r²SCAN+rVV10": 4.25, "optB88-vdW": 3.81, "RPBE": 4.55}, "in_rev-vdW-DF2": {"copies_by_their_bonds": {"C to 1 Si": 6, "C to 2 Mo and 1 Si; C to 3 Mo and 2 Si": 1, "C to 1 Mo; C to 2 Mo and 1 Si": 1, "C to 1 Mo and 1 Si; C to 2 Mo and 1 Si": 1, "C to 1 Mo and 1 Si; C to 3 Mo and 2 Si": 1, "C to 2 Mo; C to 2 Mo and 1 Si": 1, "C to 1 Mo; C to 2 Mo": 1}, "bonds_to_the_slab_Å": {"C–Mo": "2.02 to 2.65", "C–Si": "1.80 to 2.07"}, "to_the_nearest_other_copy_Å": "2.58 to 3.05", "mean_bader_charge_e": -1.2, "work_function_eV": 3.29, "largest_move_of_a_slab_atom_Å": 1.38, "the_last_copy_is_bonded": "C to 1 Mo; C to 2 Mo", "the_last_copy's_wavenumbers_cm-1": "179 312 333 421 525 631 832 1611 3166", "structure_Å": "C 5.69 2.55 0.16; C 4.79 1.47 0.36; H 4.44 1.19 1.36; C 8.15 3.00 2.06; C 8.55 3.34 3.16; H 8.89 3.59 4.14; C 0.21 8.99 2.00; C 0.41 8.80 3.19; H 0.55 8.62 4.24; C 9.51 4.98 0.25; C 9.37 6.16 0.91; H 9.16 6.44 1.94; C 1.59 5.87 2.13; C 1.56 5.12 3.09; H 1.60 4.45 3.93; C 7.82 10.25 1.85; C 7.35 9.89 2.91; H 7.00 9.58 3.88; C 4.88 3.33 3.00; C 4.61 2.84 4.08; H 4.39 2.41 5.03; C 6.36 5.85 -0.18; C 6.65 5.11 0.96; H 7.23 5.53 1.78; C 2.16 9.45 -0.19; C 2.56 8.51 0.83; H 2.93 8.82 1.81; C 5.97 8.42 0.19; C 5.19 9.23 0.86; H 4.91 9.42 1.89; C 4.33 6.29 1.83; C 4.68 6.69 2.93; H 4.97 6.98 3.92; C 2.37 2.76 0.72; C 1.48 2.04 1.32; H 1.07 1.73 2.27"}}, {"copies": 13, "per_nm²": 12.9, "mean_of_all_copies_eV": {"rev-vdW-DF2": 4.09, "r²SCAN+rVV10": 4.49, "optB88-vdW": 4.02, "RPBE": 4.78}, "in_rev-vdW-DF2": {"copies_by_their_bonds": {"C to 1 Si": 7, "C to 1 Mo and 1 Si; C to 2 Mo and 1 Si": 1, "C to 1 Mo; C to 2 Mo and 1 Si": 1, "C to 1 Mo; C to 1 Mo and 1 Si": 1, "C to 1 Mo": 1, "C to 1 Mo and 1 Si; C to 2 Mo and 2 Si": 1, "C to 2 Mo and 1 Si; C to 4 Mo and 1 Si": 1}, "bonds_to_the_slab_Å": {"C–Mo": "1.97 to 2.38", "C–Si": "1.82 to 2.25"}, "to_the_nearest_other_copy_Å": "2.55 to 2.99", "mean_bader_charge_e": -1.03, "work_function_eV": 3.48, "largest_move_of_a_slab_atom_Å": 1.62, "the_last_copy_is_bonded": "C to 1 Si", "the_last_copy's_wavenumbers_cm-1": "108 122 293 350 413 571 630 2005 3359", "structure_Å": "C 2.87 2.10 0.33; C 2.08 1.45 1.26; H 1.59 2.06 2.02; C 6.03 8.48 0.14; C 5.15 7.88 0.93; H 5.16 7.41 1.91; C 1.27 7.00 0.90; C 0.12 6.55 1.19; H -0.66 6.31 1.91; C 8.06 3.13 2.50; C 8.21 3.18 3.70; H 8.35 3.22 4.76; C 5.20 3.56 1.86; C 4.93 3.03 2.92; H 4.71 2.58 3.87; C 7.38 5.70 1.04; C 7.17 6.11 2.19; H 6.97 6.37 3.21; C 3.41 5.68 1.90; C 3.32 5.74 3.11; H 3.26 5.79 4.18; C 8.49 0.40 1.70; C 7.92 -0.01 2.70; H 7.44 -0.37 3.58; C 0.19 9.25 2.91; C -0.06 8.89 4.05; H -0.31 8.57 5.04; C 0.62 4.01 0.97; C 0.75 3.98 2.19; H 0.84 3.99 3.25; C 6.31 1.93 0.12; C 5.46 0.90 0.51; H 5.40 0.47 1.51; C 10.13 9.14 -0.33; C 8.90 8.42 -0.01; H 8.43 8.47 0.98; C 3.29 8.61 2.77; C 3.65 9.12 3.81; H 3.93 9.56 4.75"}}], "denser_layers": "The search stopped once further copies bound over 3.5 eV more weakly than a lone one on PET-MAD. Beyond 12 in the cell further copies bind over 3.5 eV more weakly than a lone one in rev-vdW-DF2, so those rows are forced packings. A real layer may saturate well before that, or take up more by rebuilding the face further.", "unevenness": "In rev-vdW-DF2 these counts lie above patches of a thinner and a denser layer: 6 (0.22 eV a cell). Either the copies gather into islands, or the denser layer rebuilds the face, or the cell or the search missed a lower arrangement.", "lower_structures": ["In rev-vdW-DF2, with 13 in the cell, a start in which one of the slab's atoms left its site ended 0.47 eV a cell lower, so that layer is at best metastable."], "whether_the_methods_agree_on_further_copies": {"margin_eV": 0.05, "on_each_member's_sign": {"agree": 3, "disagree": 0}, "on_each_pair's_order": {"agree": 3, "disagree": 0}}, "doubts": ["Some of these results are doubtful; see the notes after them."], "notes_on_the_results": {"doubts": ["With 6, 7, 8, 9, 10, 12, 13 in the cell, atoms of the slab move by up to 1.6 Å, which the listed structures don't show. So those energies include a lifting of atoms or a rebuilding of the face, which wasn't searched for itself. They can lie several eV a cell above the lowest, so no further copy's energy is listed between such a row and the next."]}, "run_times": ["a search for a fragment's layers with the learned potential PET-MAD (96 atoms): 3,910 s on 16 vCPUs (Intel Xeon).", "anneals by molecular dynamics, and relaxations with a learned potential, and not DFT, 10 runs (57 to 93 atoms): 85 to 137 s each on one shared H100.", "relaxations with a learned potential, and not DFT, 10 runs (57 to 93 atoms): 1 to 3 s each on one shared H100.", "rev-vdW-DF2 relaxation of a slab in our DFT code, 40 runs (54 to 93 atoms): 20 to 636 s each on 16 vCPUs (AMD EPYC, Intel Xeon).", "rev-vdW-DF2 single point on a slab in our DFT code, with a search for lower electronic states, 12 runs (54 to 93 atoms): 17 to 641 s each on 16 vCPUs (AMD EPYC, Intel Xeon).", "r²SCAN+rVV10 single point on a slab in our DFT code, with a search for lower electronic states, 11 runs (54 to 93 atoms): 51 to 537 s each on 16 vCPUs (AMD EPYC, Intel Xeon).", "optB88-vdW single point on a slab in our DFT code, with a search for lower electronic states, 11 runs (54 to 93 atoms): 24 to 176 s each on 16 vCPUs (AMD EPYC, Intel Xeon).", "RPBE single point on a slab in our DFT code, with a search for lower electronic states, 11 runs (54 to 93 atoms): 23 to 109 s each on 16 vCPUs (AMD EPYC, Intel Xeon).", "rev-vdW-DF2 force constants of an adsorbate by finite differences in our DFT code, 10 runs (57 to 93 atoms): 186 to 579 s each on 16 vCPUs (AMD EPYC, Intel Xeon)."]}